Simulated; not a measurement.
{"formula": "Sr2Pt2Bi3", "space_group": "C2/m", "property": "optical response and colour of a metal", "method": {"name": "r²SCAN+rVV10", "program": "dft", "known_error": "In our tests on 21 metals, its reflectance near 633 nm missed the measured one by 4 percentage points in the median, but by 19 to 28 in copper, TiN and AuAl₂, and in an earlier test by 38 in VN."}, "notes": ["The spectrum is that of independent particles, without local fields or spin–orbit coupling. The free electrons' damping isn't calculated, but taken as 0.1 eV. The transitions between bands are smeared by 0.1 eV, and their lifetimes, which would smooth peaks and dips, are left out.", "A reflectance is a flat surface's at normal incidence, and the colour is that of its mirror reflection in daylight. They and ε are means over polarisations. The film is free-standing and has that mean ε, and the sunlight is AM1.5G. The sphere is far smaller than the wavelength, and a value for a range is a mean over photon energy.", "The lowest plasmon is taken as the first energy at which ε₁ rises through zero with an ε₂ under 2, or under 5 if that zero is sharp. The strongest peak of energy loss can lie far higher. Over 8 eV ε₁ often grazes zero, so the plasmon can be many eV wide, and another zero could have counted. Its energy hasn't been tested against measurement."], "values": {"unscreened_plasma_energy_of_free_electrons_eV": 3.8, "least_unscreened_plasma_energy_over_polarisations_eV": 2.94, "polarisation_of_plasmon_and_onset": "in the direction in which the crystal conducts best", "lowest_plasmon_eV": 11.31, "interband_onset_eV": null, "reflectance_percent": {"450 nm": 46, "550 nm": 55, "633 nm": 56, "650 nm": 56}, "permittivity_at_633_nm": {"ε1": -3.9, "ε2": 20}, "interband_ε2": {"0.5 eV": 77, "0.75 eV": 40, "1 eV": 27, "1.25 eV": 23, "1.5 eV": 22, "2 eV": 20, "3 eV": 11, "5 eV": 6.9}, "plasmonic_quality_−ε1/ε2_at_633_nm": 0.19, "colour_CIELAB": {"L*": 79, "a*": 0, "b*": 8, "C*": 8}, "sunlight_absorbed_by_an_opaque_piece_percent": 43, "daylight_through_a_10_nm_film_percent": 28, "width_of_hyperbolic_range_eV": 0.0, "absorption_of_a_small_sphere_in_water_um2_per_um3": {"400 to 700 nm": 18, "700 to 1350 nm": 6.2}, "mean_interband_ε2_from_800_to_2500_nm": 34}, "structure": {"cell": {"a": 11.304, "b": 4.474, "c": 7.95, "beta": 109.64}, "sites": [["Sr", "4i", 0.3488, 0, 0.1951], ["Pt", "4i", 0.3485, 0, 0.7524], ["Bi", "2a", 0, 0, 0], ["Bi", "4i", 0.1255, 0, 0.4492]], "relaxed_in": "r²SCAN+rVV10", "starting_structure": "a calculated one from the Alexandria database"}, "ground_state": {"method": "r²SCAN+rVV10", "program": "dft", "energy_above_hull_meV_per_atom": 127, "magnetic_order": "none"}, "notes_on_the_results": {"notes": ["The free electrons' plasma energy is 3.80 eV (4.3 at 38° from c, 4.0 along b and 2.9 at 19° from a). The plasmon is given for light polarised in the direction in which the crystal conducts best. With the transitions between bands, the lowest plasmon lies at 11.31 eV, where that polarisation's ε₁ rises through zero and ε₂, with the free electrons' part, is 0.94.", "For light polarised in the direction in which the crystal conducts best, the ε₂ of the transitions between bands is already over 1 at 0.3 eV, the lowest energy that is looked at, so no onset is given. A clear window, in which it stays under 1 just above the plasmon, is looked for only where the plasmon lies under 5 eV.", "At 633 nm, by axis, ε is −9.8 + 27i at 46° from c, −2.7 + 21i along b and 0.84 + 13i at 26° from a. Depending on the polarisation, the reflectance runs from 46 to 66%, a contrast of 20 points.", "The absorption of a small sphere of it in water has no strong, clear peak between 0.5 and 5 eV, but rises to 74 μm² per μm³ by 5 eV. The sphere's plasmon needs ε₁ near −3.5 and a small ε₂.", "From 1.06 eV to 5.11 eV, ε₁ is negative for one polarisation and positive for another. But to count as hyperbolic it has to be larger in size than ε₂ in both, and no such range is 0.05 eV wide. Within that stretch it comes nearest at 2.84 eV, where ε is −5.6 + 11i at 47° from c and 4.2 + 8.7i at 28° from a."]}, "run_times": {"this_property": ["r²SCAN+rVV10 single point with independent-particle optics (7 atoms, 400 k-points, 200-point k-mesh for the optics, 125 bands, k·p interpolation between the k-points): 76 s on 16 vCPUs (Intel Xeon)."]}}